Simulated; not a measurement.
{"material": "amorphous Ti₀.₈Lu₀.₂O₁.₉ on GaN", "family": "amorphous insulators on GaN and silicon carbide", "design": {"channel": "GaN", "host": "Ti", "guest": "Lu", "share": 0.2, "nitrogen": 0}, "what": "one periodic stack of amorphous Ti₀.₈Lu₀.₂O₁.₉ and GaN(0001), with two interfaces", "formula": "Ga120Lu8Ti32H18N120O85", "method": "Quenched from the melt with the learned potential PET-MAD, and partly relaxed in r²SCAN with the channel's inner planes held. The barriers use this stack's line-up, HSE06 edges for the channel, and dielectric-dependent PBE0 edges for the vibrating glass. The channel is two mirrored halves, whose backs are capped with hydrogen and face each other across a gap.", "check_against_measurements": {"summary": "Barriers for holes were compared with 18 photoemission values from three groups, mostly of simple oxides on GaN. A change of insulator within one group's values was 0.63 eV off, against 1.03 eV for predicting no change, but among the metal oxides alone it was hardly better than predicting no change. Barriers for electrons failed the same check (1.6 eV off, no better than no change), and oxynitrides, the interface's own dipole and the other properties are unchecked.", "properties": {"barrier for holes": {"bar": "missed, with an error in a change of 0.63 eV, where 0.5 was allowed and predicting no change gives 1.03", "least_change_taken_as_resolved": "0.65 eV"}}, "failed": {"barrier for electrons": "an error in a change of 1.63 eV, against a bar of 0.50 and 1.60 for predicting no change"}}, "known_limit": "Against 12 measured cases on GaN and SiC, ten of this method's conduction edges were within about 0.8 eV, as often high as low. MgO's was about 3 eV too low, and that of an oxide of Al and Ti 1.5 eV too high. So a change in the barrier for electrons between insulators was no better than predicting none.", "caveats": ["By our own rule, a cell is partly crystallised if its cations' strongest Bragg peak is over half a perfect crystal's. Glassy ones have 0.15 to 0.4 of it, and some lie between.", "The hybrid's gaps of these glasses can miss those of real films by about 2 eV either way. Silica's is 9.9 eV against a measured 8.9 (Afanas'ev and Stesmans, 2000), and MgO's barriers on GaN are 2.3 eV for holes and 0.1 for electrons, against a measured 1.2 and 2.8 (Supardan and colleagues, 2019)."], "against_photoemission": "This very pair wasn't compared. In the check's TiO₂ on GaN, the insulator's conduction edge over the channel's valence edge is 0.53 eV above one group's measured value, and the barrier for holes is 0.34 eV above one group's measured value. This design may miss by another amount.", "quench_ps": 14.1, "partly_crystallised": false, "strongest_bragg_peak_of_the_cations": 0.198, "barriers_ev": {"electrons": 0.596, "holes": 0.851}, "r2scan_gap_at_one_k_point_ev": 2.428, "largest_force_left_ev_angstrom": 0.077, "structure_from_learned_potential": {"lattice_angstrom": [[9.567, 5.524, 0.0], [-9.567, 5.524, 0.0], [0.0, 0.0, 45.781]], "sites_fractional": [["Ga", 0.0007, 0.5004, 0.6125], ["Ga", 0.1649, 0.8329, 0.6131], ["Ga", 0.9978, 0.9963, 0.6101], ["Ga", 0.1626, 0.3312, 0.6122], ["Ga", 0.3309, 0.6677, 0.6128], ["Ga", 0.3326, 0.1675, 0.6124], ["Ga", 0.5023, 0.4984, 0.6149], ["Ga", 0.663, 0.8296, 0.6124], ["Ga", 0.4998, 0.0004, 0.612], ["Ga", 0.6698, 0.3364, 0.6144], ["Ga", 0.8332, 0.6673, 0.6125], ["Ga", 0.8298, 0.1659, 0.6104], ["N", 0.1648, 0.667, 0.5983], ["N", 0.3312, 0.9998, 0.5994], ["N", 0.1656, 0.1667, 0.598], ["N", 0.3338, 0.4992, 0.6008], ["N", 0.4979, 0.8322, 0.5986], ["N", 0.5013, 0.3326, 0.5996], ["N", 0.6653, 0.6637, 0.5984], ["N", 0.83, 0.998, 0.5988], ["N", 0.6644, 0.1691, 0.5984], ["N", 0.8346, 0.5012, 0.599], ["N", 0.9992, 0.8305, 0.5976], ["N", 0.999, 0.3338, 0.598], ["Ga", 0.1662, 0.6667, 0.5561], ["Ga", 0.3327, 0.9998, 0.5564], ["Ga", 0.167, 0.167, 0.5557], ["Ga", 0.3342, 0.5001, 0.557], ["Ga", 0.4997, 0.833, 0.5561], ["Ga", 0.5008, 0.3338, 0.5568], ["Ga", 0.6665, 0.6658, 0.5563], ["Ga", 0.8325, 0.9993, 0.5558], ["Ga", 0.666, 0.1677, 0.556], ["Ga", 0.8334, 0.5001, 0.5564], ["Ga", 0.9999, 0.8321, 0.5556], ["Ga", 0.0003, 0.334, 0.5557], ["N", 0.0, 0.5, 0.5422], ["N", 0.1667, 0.8333, 0.5422], ["N", 0.0, 0.0, 0.5422], ["N", 0.1667, 0.3333, 0.5422], ["N", 0.3333, 0.6667, 0.5422], ["N", 0.3333, 0.1667, 0.5422], ["N", 0.5, 0.5, 0.5422], ["N", 0.6667, 0.8333, 0.5422], ["N", 0.5, 0.0, 0.5422], ["N", 0.6667, 0.3333, 0.5422], ["N", 0.8333, 0.6667, 0.5422], ["N", 0.8333, 0.1667, 0.5422], ["Ga", 0.0, 0.5, 0.4994], ["Ga", 0.1667, 0.8333, 0.4994], ["Ga", 0.0, 0.0, 0.4994], ["Ga", 0.1667, 0.3333, 0.4994], ["Ga", 0.3333, 0.6667, 0.4994], ["Ga", 0.3333, 0.1667, 0.4994], ["Ga", 0.5, 0.5, 0.4994], ["Ga", 0.6667, 0.8333, 0.4994], ["Ga", 0.5, 0.0, 0.4994], ["Ga", 0.6667, 0.3333, 0.4994], ["Ga", 0.8333, 0.6667, 0.4994], ["Ga", 0.8333, 0.1667, 0.4994], ["N", 0.1667, 0.6667, 0.4854], ["N", 0.3333, 1.0, 0.4854], ["N", 0.1667, 0.1667, 0.4854], ["N", 0.3333, 0.5, 0.4854], ["N", 0.5, 0.8333, 0.4854], ["N", 0.5, 0.3333, 0.4854], ["N", 0.6667, 0.6667, 0.4854], ["N", 0.8333, 1.0, 0.4854], ["N", 0.6667, 0.1667, 0.4854], ["N", 0.8333, 0.5, 0.4854], ["N", 0.0, 0.8333, 0.4854], ["N", 1.0, 0.3333, 0.4854], ["Ga", 0.1667, 0.6667, 0.4427], ["Ga", 0.3333, 1.0, 0.4427], ["Ga", 0.1667, 0.1667, 0.4427], ["Ga", 0.3333, 0.5, 0.4427], ["Ga", 0.5, 0.8333, 0.4427], ["Ga", 0.5, 0.3333, 0.4427], ["Ga", 0.6667, 0.6667, 0.4427], ["Ga", 0.8333, 1.0, 0.4427], ["Ga", 0.6667, 0.1667, 0.4427], ["Ga", 0.8333, 0.5, 0.4427], ["Ga", 0.0, 0.8333, 0.4427], ["Ga", 1.0, 0.3333, 0.4427], ["N", 0.0, 0.5, 0.4287], ["N", 0.1667, 0.8333, 0.4287], ["N", 0.0, 0.0, 0.4287], ["N", 0.1667, 0.3333, 0.4287], ["N", 0.3333, 0.6667, 0.4287], ["N", 0.3333, 0.1667, 0.4287], ["N", 0.5, 0.5, 0.4287], ["N", 0.6667, 0.8333, 0.4287], ["N", 0.5, 0.0, 0.4287], ["N", 0.6667, 0.3333, 0.4287], ["N", 0.8333, 0.6667, 0.4287], ["N", 0.8333, 0.1667, 0.4287], ["Ga", 0.0, 0.5, 0.3859], ["Ga", 0.1667, 0.8333, 0.3859], ["Ga", 0.0, 0.0, 0.3859], ["Ga", 0.1667, 0.3333, 0.3859], ["Ga", 0.3333, 0.6667, 0.3859], ["Ga", 0.3333, 0.1667, 0.3859], ["Ga", 0.5, 0.5, 0.3859], ["Ga", 0.6667, 0.8333, 0.3859], ["Ga", 0.5, 0.0, 0.3859], ["Ga", 0.6667, 0.3333, 0.3859], ["Ga", 0.8333, 0.6667, 0.3859], ["Ga", 0.8333, 0.1667, 0.3859], ["N", 0.1667, 0.6667, 0.372], ["N", 0.3333, 1.0, 0.372], ["N", 0.1667, 0.1667, 0.372], ["N", 0.3333, 0.5, 0.372], ["N", 0.5, 0.8333, 0.372], ["N", 0.5, 0.3333, 0.372], ["N", 0.6667, 0.6667, 0.372], ["N", 0.8333, 1.0, 0.372], ["N", 0.6667, 0.1667, 0.372], ["N", 0.8333, 0.5, 0.372], ["N", 0.0, 0.8333, 0.372], ["N", 1.0, 0.3333, 0.372], ["H", 0.3333, 1.0, 0.3497], ["H", 0.1667, 0.1667, 0.3497], ["H", 0.3333, 0.5, 0.3497], ["H", 0.5, 0.8333, 0.3497], ["H", 0.6667, 0.6667, 0.3497], ["H", 0.6667, 0.1667, 0.3497], ["H", 0.8333, 0.5, 0.3497], ["H", 0.0, 0.8333, 0.3497], ["H", 1.0, 0.3333, 0.3497], ["Ga", 0.0035, 0.5069, 0.0032], ["Ga", 0.1673, 0.8378, 0.0027], ["Ga", 0.0008, 0.0076, 0.9988], ["Ga", 0.1688, 0.3407, 0.0027], ["Ga", 0.3377, 0.6711, 0.0041], ["Ga", 0.3298, 0.17, 0.9978], ["Ga", 0.4994, 0.5055, 0.9974], ["Ga", 0.6652, 0.8379, 0.998], ["Ga", 0.4987, 0.0019, 0.9999], ["Ga", 0.6695, 0.3399, 0.9995], ["Ga", 0.8351, 0.6754, 0.9998], ["Ga", 0.8339, 0.1711, 0.0001], ["N", 0.17, 0.6707, 0.0163], ["N", 0.3346, 0.0076, 0.0137], ["N", 0.1655, 0.1705, 0.0143], ["N", 0.3378, 0.5038, 0.0152], ["N", 0.503, 0.8386, 0.0152], ["N", 0.5, 0.3375, 0.0116], ["N", 0.6647, 0.6705, 0.013], ["N", 0.8325, 0.0035, 0.0131], ["N", 0.6666, 0.1719, 0.0133], ["N", 0.8347, 0.5078, 0.0142], ["N", 0.0002, 0.841, 0.0141], ["N", 0.9996, 0.3367, 0.015], ["Ga", 0.1672, 0.6671, 0.0581], ["Ga", 0.3343, 0.0019, 0.0564], ["Ga", 0.1665, 0.1661, 0.0566], ["Ga", 0.3348, 0.5002, 0.0574], ["Ga", 0.5017, 0.8348, 0.0571], ["Ga", 0.4996, 0.334, 0.0555], ["Ga", 0.6657, 0.6671, 0.0558], ["Ga", 0.8332, 1.0, 0.056], ["Ga", 0.6667, 0.1674, 0.0563], ["Ga", 0.8329, 0.5012, 0.0568], ["Ga", 0.9994, 0.8344, 0.0567], ["Ga", 0.9997, 0.333, 0.0573], ["N", 0.0, 0.5, 0.0707], ["N", 0.1667, 0.8333, 0.0707], ["N", 0.0, 0.0, 0.0707], ["N", 0.1667, 0.3333, 0.0707], ["N", 0.3333, 0.6667, 0.0707], ["N", 0.3333, 0.1667, 0.0707], ["N", 0.5, 0.5, 0.0707], ["N", 0.6667, 0.8333, 0.0707], ["N", 0.5, 0.0, 0.0707], ["N", 0.6667, 0.3333, 0.0707], ["N", 0.8333, 0.6667, 0.0707], ["N", 0.8333, 0.1667, 0.0707], ["Ga", 0.0, 0.5, 0.1135], ["Ga", 0.1667, 0.8333, 0.1135], ["Ga", 0.0, 0.0, 0.1135], ["Ga", 0.1667, 0.3333, 0.1135], ["Ga", 0.3333, 0.6667, 0.1135], ["Ga", 0.3333, 0.1667, 0.1135], ["Ga", 0.5, 0.5, 0.1135], ["Ga", 0.6667, 0.8333, 0.1135], ["Ga", 0.5, 0.0, 0.1135], ["Ga", 0.6667, 0.3333, 0.1135], ["Ga", 0.8333, 0.6667, 0.1135], ["Ga", 0.8333, 0.1667, 0.1135], ["N", 0.1667, 0.6667, 0.1274], ["N", 0.3333, 1.0, 0.1274], ["N", 0.1667, 0.1667, 0.1274], ["N", 0.3333, 0.5, 0.1274], ["N", 0.5, 0.8333, 0.1274], ["N", 0.5, 0.3333, 0.1274], ["N", 0.6667, 0.6667, 0.1274], ["N", 0.8333, 1.0, 0.1274], ["N", 0.6667, 0.1667, 0.1274], ["N", 0.8333, 0.5, 0.1274], ["N", 0.0, 0.8333, 0.1274], ["N", 1.0, 0.3333, 0.1274], ["Ga", 0.1667, 0.6667, 0.1702], ["Ga", 0.3333, 1.0, 0.1702], ["Ga", 0.1667, 0.1667, 0.1702], ["Ga", 0.3333, 0.5, 0.1702], ["Ga", 0.5, 0.8333, 0.1702], ["Ga", 0.5, 0.3333, 0.1702], ["Ga", 0.6667, 0.6667, 0.1702], ["Ga", 0.8333, 1.0, 0.1702], ["Ga", 0.6667, 0.1667, 0.1702], ["Ga", 0.8333, 0.5, 0.1702], ["Ga", 0.0, 0.8333, 0.1702], ["Ga", 1.0, 0.3333, 0.1702], ["N", 0.0, 0.5, 0.1842], ["N", 0.1667, 0.8333, 0.1842], ["N", 0.0, 0.0, 0.1842], ["N", 0.1667, 0.3333, 0.1842], ["N", 0.3333, 0.6667, 0.1842], ["N", 0.3333, 0.1667, 0.1842], ["N", 0.5, 0.5, 0.1842], ["N", 0.6667, 0.8333, 0.1842], ["N", 0.5, 0.0, 0.1842], ["N", 0.6667, 0.3333, 0.1842], ["N", 0.8333, 0.6667, 0.1842], ["N", 0.8333, 0.1667, 0.1842], ["Ga", 0.0, 0.5, 0.2269], ["Ga", 0.1667, 0.8333, 0.2269], ["Ga", 0.0, 0.0, 0.2269], ["Ga", 0.1667, 0.3333, 0.2269], ["Ga", 0.3333, 0.6667, 0.2269], ["Ga", 0.3333, 0.1667, 0.2269], ["Ga", 0.5, 0.5, 0.2269], ["Ga", 0.6667, 0.8333, 0.2269], ["Ga", 0.5, 0.0, 0.2269], ["Ga", 0.6667, 0.3333, 0.2269], ["Ga", 0.8333, 0.6667, 0.2269], ["Ga", 0.8333, 0.1667, 0.2269], ["N", 0.1667, 0.6667, 0.2409], ["N", 0.3333, 1.0, 0.2409], ["N", 0.1667, 0.1667, 0.2409], ["N", 0.3333, 0.5, 0.2409], ["N", 0.5, 0.8333, 0.2409], ["N", 0.5, 0.3333, 0.2409], ["N", 0.6667, 0.6667, 0.2409], ["N", 0.8333, 1.0, 0.2409], ["N", 0.6667, 0.1667, 0.2409], ["N", 0.8333, 0.5, 0.2409], ["N", 0.0, 0.8333, 0.2409], ["N", 1.0, 0.3333, 0.2409], ["H", 0.3333, 1.0, 0.2632], ["H", 0.1667, 0.1667, 0.2632], ["H", 0.3333, 0.5, 0.2632], ["H", 0.5, 0.8333, 0.2632], ["H", 0.6667, 0.6667, 0.2632], ["H", 0.6667, 0.1667, 0.2632], ["H", 0.8333, 0.5, 0.2632], ["H", 0.0, 0.8333, 0.2632], ["H", 1.0, 0.3333, 0.2632], ["Ti", 0.9562, 0.2957, 0.6727], ["O", 0.1792, 0.5408, 0.9161], ["Ti", 0.1769, 0.2207, 0.9402], ["O", 0.2924, 0.55, 0.8644], ["Ti", 0.8416, 0.4879, 0.6787], ["O", 0.1962, 0.6243, 0.8129], ["O", 0.6294, 0.6261, 0.7632], ["Lu", 0.6645, 0.7807, 0.7985], ["O", 0.4936, 0.9771, 0.9608], ["O", 0.3512, 0.8366, 0.7011], ["O", 0.9633, 0.1439, 0.696], ["O", 0.8788, 0.2936, 0.806], ["Ti", 0.5285, 0.8753, 0.9354], ["Ti", 0.841, 0.1157, 0.9242], ["Ti", 0.1395, 0.4544, 0.74], ["Ti", 0.123, 0.1229, 0.731], ["Ti", 0.8649, 0.9506, 0.8658], ["O", 0.8004, 0.7095, 0.9038], ["Ti", 0.762, 0.6131, 0.7401], ["O", 0.0346, 0.2098, 0.913], ["O", 0.149, 0.8204, 0.6539], ["O", 0.3532, 0.3978, 0.7928], ["O", 0.8465, 0.2025, 0.9598], ["O", 0.0057, 0.6728, 0.6942], ["O", 0.193, 0.3618, 0.9625], ["O", 0.9296, 0.7486, 0.7505], ["O", 0.5393, 0.6431, 0.7044], ["O", 0.8449, 0.5831, 0.8573], ["O", 0.324, 0.2974, 0.8503], ["O", 0.8705, 0.3601, 0.6985], ["O", 0.6584, 0.8546, 0.958], ["O", 0.4957, 0.5194, 0.956], ["Ti", 0.9989, 0.8258, 0.6772], ["O", 0.6848, 0.8313, 0.8497], ["Ti", 0.4959, 0.699, 0.8605], ["O", 0.9602, 0.125, 0.8549], ["O", 0.4643, 0.6834, 0.91], ["O", 0.613, 0.2734, 0.8436], ["Ti", 0.6538, 0.671, 0.6745], ["O", 0.8549, 0.9586, 0.9065], ["Lu", 0.2768, 0.8419, 0.8283], ["O", 0.9982, 0.4853, 0.6535], ["O", 0.9989, 0.0263, 0.9576], ["Ti", 0.2992, 0.531, 0.8014], ["O", 0.715, 0.5247, 0.7021], ["O", 0.6458, 0.9592, 0.7079], ["O", 0.3145, 0.8059, 0.9176], ["O", 0.6285, 0.2007, 0.7825], ["O", 0.6972, 0.373, 0.6544], ["O", 0.4638, 0.6612, 0.8188], ["Ti", 0.0243, 0.4634, 0.8221], ["Ti", 0.3539, 0.5296, 0.9326], ["O", 0.0521, 0.8555, 0.9162], ["Ti", 0.8135, 0.3433, 0.7727], ["O", 0.868, 0.5123, 0.914], ["O", 0.5128, 0.1579, 0.7009], ["O", 0.3203, 0.1903, 0.6526], ["Lu", 0.4431, 0.7308, 0.7268], ["Ti", 0.9061, 0.8514, 0.9334], ["O", 0.2936, 0.1756, 0.9586], ["O", 0.4101, 0.8104, 0.8626], ["O", 0.0946, 0.0816, 0.8037], ["O", 0.4336, 0.2363, 0.7923], ["Ti", 0.5165, 0.0096, 0.6894], ["Lu", 0.1383, 0.3293, 0.8734], ["O", 0.1805, 0.0414, 0.7551], ["O", 0.1145, 0.2798, 0.7497], ["O", 0.49, 0.9745, 0.8087], ["Ti", 0.5104, 0.1504, 0.8154], ["O", 0.1197, 0.2929, 0.6524], ["Ti", 0.8239, 0.9818, 0.7127], ["O", 0.9001, 0.5198, 0.8041], ["Ti", 0.524, 0.4045, 0.8574], ["Lu", 0.7841, 0.372, 0.8751], ["O", 0.5395, 0.5604, 0.8697], ["Ti", 0.275, 0.1954, 0.8152], ["Ti", 0.8143, 0.6075, 0.8195], ["O", 0.5291, 0.4991, 0.6551], ["O", 0.6252, 0.5047, 0.8186], ["Ti", 0.5155, 0.4178, 0.7725], ["O", 0.8224, 0.1815, 0.6505], ["O", 0.2996, 0.5768, 0.7613], ["O", 0.1548, 0.7993, 0.9642], ["O", 0.2977, 0.3649, 0.9122], ["O", 0.9239, 0.0061, 0.7472], ["O", 0.7636, 0.0043, 0.8008], ["O", 0.8604, 0.7826, 0.8043], ["Ti", 0.8625, 0.3885, 0.9408], ["O", 0.9956, 0.4213, 0.8599], ["O", 0.8232, 0.8236, 0.6985], ["Ti", 0.2549, 0.6788, 0.8854], ["O", 0.3217, 0.0641, 0.8308], ["O", 0.8315, 0.2666, 0.9084], ["O", 0.9955, 0.4542, 0.756], ["O", 0.5083, 0.0054, 0.6514], ["O", 0.5964, 0.3814, 0.8915], ["O", 0.0185, 0.9831, 0.6496], ["Ti", 0.1964, 0.696, 0.679], ["Ti", 0.969, 0.7418, 0.8834], ["O", 0.6528, 0.0051, 0.9116], ["O", 0.706, 0.376, 0.959], ["O", 0.1333, 0.7291, 0.8684], ["O", 0.8017, 0.1743, 0.7566], ["O", 0.7239, 0.4547, 0.7608], ["O", 0.4671, 0.3702, 0.7375], ["O", 0.1316, 0.3702, 0.8149], ["O", 0.8404, 0.6803, 0.6536], ["O", 0.5652, 0.8553, 0.7633], ["O", 0.1961, 0.5558, 0.7062], ["Lu", 0.9692, 0.1733, 0.7881], ["O", 0.6461, 0.7964, 0.6516], ["Ti", 0.6455, 0.032, 0.7787], ["Ti", 0.1956, 0.6848, 0.9456], ["Ti", 0.1544, 0.1518, 0.6695], ["O", 0.825, 0.6997, 0.9599], ["O", 0.0179, 0.5114, 0.9624], ["O", 0.1308, 0.8341, 0.7965], ["Ti", 0.0349, 0.8918, 0.7788], ["Lu", 0.6716, 0.5249, 0.9288], ["O", 0.9797, 0.875, 0.8598], ["Lu", 0.4839, 0.3304, 0.6909], ["O", 0.2528, 0.2497, 0.7027], ["O", 0.2949, 0.6735, 0.6519], ["O", 0.3372, 0.6639, 0.9629], ["O", 0.0981, 0.9921, 0.6989]]}, "structure_after_r2scan": {"lattice_angstrom": [[9.567, 5.524, 0.0], [-9.567, 5.524, 0.0], [0.0, 0.0, 45.781]], "sites_fractional": [["Ga", 0.0031, 0.4989, 0.6123], ["Ga", 0.1677, 0.8307, 0.6133], ["Ga", 0.0023, 0.9958, 0.6105], ["Ga", 0.166, 0.3302, 0.6122], ["Ga", 0.3326, 0.6651, 0.6125], ["Ga", 0.3359, 0.1671, 0.6123], ["Ga", 0.5044, 0.4973, 0.6157], ["Ga", 0.6641, 0.8277, 0.6127], ["Ga", 0.5017, 0.9981, 0.6127], ["Ga", 0.6713, 0.3346, 0.615], ["Ga", 0.8354, 0.6654, 0.6123], ["Ga", 0.8333, 0.1654, 0.6111], ["N", 0.167, 0.6655, 0.5981], ["N", 0.334, 0.9988, 0.5997], ["N", 0.1689, 0.166, 0.5979], ["N", 0.3369, 0.4977, 0.6006], ["N", 0.4999, 0.8306, 0.5987], ["N", 0.5043, 0.333, 0.5998], ["N", 0.6672, 0.6624, 0.5987], ["N", 0.8328, 0.9964, 0.5994], ["N", 0.6666, 0.167, 0.5991], ["N", 0.836, 0.4989, 0.5991], ["N", 0.0017, 0.8289, 0.5979], ["N", 0.0019, 0.3326, 0.598], ["Ga", 0.1664, 0.6667, 0.556], ["Ga", 0.3331, 0.9997, 0.5566], ["Ga", 0.1674, 0.1671, 0.5557], ["Ga", 0.3346, 0.4998, 0.557], ["Ga", 0.4999, 0.833, 0.5562], ["Ga", 0.5013, 0.3341, 0.5569], ["Ga", 0.6664, 0.6655, 0.5564], ["Ga", 0.8329, 0.9992, 0.5562], ["Ga", 0.6662, 0.1674, 0.5564], ["Ga", 0.8335, 0.4997, 0.5565], ["Ga", 0.0002, 0.832, 0.5558], ["Ga", 0.0007, 0.3339, 0.5558], ["N", 0.0, 0.5, 0.5422], ["N", 0.1667, 0.8333, 0.5422], ["N", 0.0, 0.0, 0.5422], ["N", 0.1667, 0.3333, 0.5422], ["N", 0.3333, 0.6667, 0.5422], ["N", 0.3333, 0.1667, 0.5422], ["N", 0.5, 0.5, 0.5422], ["N", 0.6667, 0.8333, 0.5422], ["N", 0.5, 0.0, 0.5422], ["N", 0.6667, 0.3333, 0.5422], ["N", 0.8333, 0.6667, 0.5422], ["N", 0.8333, 0.1667, 0.5422], ["Ga", 0.0, 0.5, 0.4994], ["Ga", 0.1667, 0.8333, 0.4994], ["Ga", 0.0, 0.0, 0.4994], ["Ga", 0.1667, 0.3333, 0.4994], ["Ga", 0.3333, 0.6667, 0.4994], ["Ga", 0.3333, 0.1667, 0.4994], ["Ga", 0.5, 0.5, 0.4994], ["Ga", 0.6667, 0.8333, 0.4994], ["Ga", 0.5, 0.0, 0.4994], ["Ga", 0.6667, 0.3333, 0.4994], ["Ga", 0.8333, 0.6667, 0.4994], ["Ga", 0.8333, 0.1667, 0.4994], ["N", 0.1667, 0.6667, 0.4854], ["N", 0.3333, 1.0, 0.4854], ["N", 0.1667, 0.1667, 0.4854], ["N", 0.3333, 0.5, 0.4854], ["N", 0.5, 0.8333, 0.4854], ["N", 0.5, 0.3333, 0.4854], ["N", 0.6667, 0.6667, 0.4854], ["N", 0.8333, 1.0, 0.4854], ["N", 0.6667, 0.1667, 0.4854], ["N", 0.8333, 0.5, 0.4854], ["N", 0.0, 0.8333, 0.4854], ["N", 1.0, 0.3333, 0.4854], ["Ga", 0.1667, 0.6667, 0.4427], ["Ga", 0.3333, 1.0, 0.4427], ["Ga", 0.1667, 0.1667, 0.4427], ["Ga", 0.3333, 0.5, 0.4427], ["Ga", 0.5, 0.8333, 0.4427], ["Ga", 0.5, 0.3333, 0.4427], ["Ga", 0.6667, 0.6667, 0.4427], ["Ga", 0.8333, 1.0, 0.4427], ["Ga", 0.6667, 0.1667, 0.4427], ["Ga", 0.8333, 0.5, 0.4427], ["Ga", 0.0, 0.8333, 0.4427], ["Ga", 1.0, 0.3333, 0.4427], ["N", 0.0, 0.5, 0.4287], ["N", 0.1667, 0.8333, 0.4287], ["N", 0.0, 0.0, 0.4287], ["N", 0.1667, 0.3333, 0.4287], ["N", 0.3333, 0.6667, 0.4287], ["N", 0.3333, 0.1667, 0.4287], ["N", 0.5, 0.5, 0.4287], ["N", 0.6667, 0.8333, 0.4287], ["N", 0.5, 0.0, 0.4287], ["N", 0.6667, 0.3333, 0.4287], ["N", 0.8333, 0.6667, 0.4287], ["N", 0.8333, 0.1667, 0.4287], ["Ga", 0.0, 0.5, 0.3859], ["Ga", 0.1667, 0.8333, 0.3859], ["Ga", 0.0, 0.0, 0.3859], ["Ga", 0.1667, 0.3333, 0.3859], ["Ga", 0.3333, 0.6667, 0.3859], ["Ga", 0.3333, 0.1667, 0.3859], ["Ga", 0.5, 0.5, 0.3859], ["Ga", 0.6667, 0.8333, 0.3859], ["Ga", 0.5, 0.0, 0.3859], ["Ga", 0.6667, 0.3333, 0.3859], ["Ga", 0.8333, 0.6667, 0.3859], ["Ga", 0.8333, 0.1667, 0.3859], ["N", 0.1667, 0.6667, 0.372], ["N", 0.3333, 1.0, 0.372], ["N", 0.1667, 0.1667, 0.372], ["N", 0.3333, 0.5, 0.372], ["N", 0.5, 0.8333, 0.372], ["N", 0.5, 0.3333, 0.372], ["N", 0.6667, 0.6667, 0.372], ["N", 0.8333, 1.0, 0.372], ["N", 0.6667, 0.1667, 0.372], ["N", 0.8333, 0.5, 0.372], ["N", 0.0, 0.8333, 0.372], ["N", 1.0, 0.3333, 0.372], ["H", 0.3333, 1.0, 0.3497], ["H", 0.1667, 0.1667, 0.3497], ["H", 0.3333, 0.5, 0.3497], ["H", 0.5, 0.8333, 0.3497], ["H", 0.6667, 0.6667, 0.3497], ["H", 0.6667, 0.1667, 0.3497], ["H", 0.8333, 0.5, 0.3497], ["H", 0.0, 0.8333, 0.3497], ["H", 1.0, 0.3333, 0.3497], ["Ga", 0.0007, 0.5035, 0.0026], ["Ga", 0.1653, 0.8347, 0.0022], ["Ga", 0.9991, 0.0028, 0.9985], ["Ga", 0.1668, 0.3374, 0.0025], ["Ga", 0.3354, 0.6686, 0.0035], ["Ga", 0.3281, 0.1673, 0.9979], ["Ga", 0.4974, 0.5031, 0.9973], ["Ga", 0.6629, 0.8352, 0.9983], ["Ga", 0.4965, 0.9988, 0.9994], ["Ga", 0.6674, 0.3368, 0.9994], ["Ga", 0.8325, 0.6718, 0.9995], ["Ga", 0.8323, 0.1683, 0.0001], ["N", 0.1677, 0.6675, 0.016], ["N", 0.3327, 0.0045, 0.0136], ["N", 0.1634, 0.1675, 0.0143], ["N", 0.3357, 0.5016, 0.015], ["N", 0.5005, 0.836, 0.0151], ["N", 0.4985, 0.3355, 0.0117], ["N", 0.6632, 0.6681, 0.0129], ["N", 0.8316, 0.0009, 0.013], ["N", 0.6646, 0.1687, 0.0131], ["N", 0.8327, 0.5047, 0.014], ["N", 0.998, 0.8371, 0.014], ["N", 0.9981, 0.3344, 0.0148], ["Ga", 0.1669, 0.6667, 0.0578], ["Ga", 0.334, 0.0014, 0.0563], ["Ga", 0.166, 0.1658, 0.0565], ["Ga", 0.3346, 0.5001, 0.0572], ["Ga", 0.5011, 0.8344, 0.057], ["Ga", 0.4994, 0.3338, 0.0555], ["Ga", 0.6656, 0.6668, 0.0558], ["Ga", 0.8332, 0.9997, 0.0559], ["Ga", 0.6662, 0.1668, 0.0562], ["Ga", 0.8328, 0.501, 0.0567], ["Ga", 0.9991, 0.834, 0.0566], ["Ga", 0.9996, 0.333, 0.0572], ["N", 0.0, 0.5, 0.0707], ["N", 0.1667, 0.8333, 0.0707], ["N", 0.0, 0.0, 0.0707], ["N", 0.1667, 0.3333, 0.0707], ["N", 0.3333, 0.6667, 0.0707], ["N", 0.3333, 0.1667, 0.0707], ["N", 0.5, 0.5, 0.0707], ["N", 0.6667, 0.8333, 0.0707], ["N", 0.5, 0.0, 0.0707], ["N", 0.6667, 0.3333, 0.0707], ["N", 0.8333, 0.6667, 0.0707], ["N", 0.8333, 0.1667, 0.0707], ["Ga", 0.0, 0.5, 0.1135], ["Ga", 0.1667, 0.8333, 0.1135], ["Ga", 0.0, 0.0, 0.1135], ["Ga", 0.1667, 0.3333, 0.1135], ["Ga", 0.3333, 0.6667, 0.1135], ["Ga", 0.3333, 0.1667, 0.1135], ["Ga", 0.5, 0.5, 0.1135], ["Ga", 0.6667, 0.8333, 0.1135], ["Ga", 0.5, 0.0, 0.1135], ["Ga", 0.6667, 0.3333, 0.1135], ["Ga", 0.8333, 0.6667, 0.1135], ["Ga", 0.8333, 0.1667, 0.1135], ["N", 0.1667, 0.6667, 0.1274], ["N", 0.3333, 1.0, 0.1274], ["N", 0.1667, 0.1667, 0.1274], ["N", 0.3333, 0.5, 0.1274], ["N", 0.5, 0.8333, 0.1274], ["N", 0.5, 0.3333, 0.1274], ["N", 0.6667, 0.6667, 0.1274], ["N", 0.8333, 1.0, 0.1274], ["N", 0.6667, 0.1667, 0.1274], ["N", 0.8333, 0.5, 0.1274], ["N", 0.0, 0.8333, 0.1274], ["N", 1.0, 0.3333, 0.1274], ["Ga", 0.1667, 0.6667, 0.1702], ["Ga", 0.3333, 1.0, 0.1702], ["Ga", 0.1667, 0.1667, 0.1702], ["Ga", 0.3333, 0.5, 0.1702], ["Ga", 0.5, 0.8333, 0.1702], ["Ga", 0.5, 0.3333, 0.1702], ["Ga", 0.6667, 0.6667, 0.1702], ["Ga", 0.8333, 1.0, 0.1702], ["Ga", 0.6667, 0.1667, 0.1702], ["Ga", 0.8333, 0.5, 0.1702], ["Ga", 0.0, 0.8333, 0.1702], ["Ga", 1.0, 0.3333, 0.1702], ["N", 0.0, 0.5, 0.1842], ["N", 0.1667, 0.8333, 0.1842], ["N", 0.0, 0.0, 0.1842], ["N", 0.1667, 0.3333, 0.1842], ["N", 0.3333, 0.6667, 0.1842], ["N", 0.3333, 0.1667, 0.1842], ["N", 0.5, 0.5, 0.1842], ["N", 0.6667, 0.8333, 0.1842], ["N", 0.5, 0.0, 0.1842], ["N", 0.6667, 0.3333, 0.1842], ["N", 0.8333, 0.6667, 0.1842], ["N", 0.8333, 0.1667, 0.1842], ["Ga", 0.0, 0.5, 0.2269], ["Ga", 0.1667, 0.8333, 0.2269], ["Ga", 0.0, 0.0, 0.2269], ["Ga", 0.1667, 0.3333, 0.2269], ["Ga", 0.3333, 0.6667, 0.2269], ["Ga", 0.3333, 0.1667, 0.2269], ["Ga", 0.5, 0.5, 0.2269], ["Ga", 0.6667, 0.8333, 0.2269], ["Ga", 0.5, 0.0, 0.2269], ["Ga", 0.6667, 0.3333, 0.2269], ["Ga", 0.8333, 0.6667, 0.2269], ["Ga", 0.8333, 0.1667, 0.2269], ["N", 0.1667, 0.6667, 0.2409], ["N", 0.3333, 1.0, 0.2409], ["N", 0.1667, 0.1667, 0.2409], ["N", 0.3333, 0.5, 0.2409], ["N", 0.5, 0.8333, 0.2409], ["N", 0.5, 0.3333, 0.2409], ["N", 0.6667, 0.6667, 0.2409], ["N", 0.8333, 1.0, 0.2409], ["N", 0.6667, 0.1667, 0.2409], ["N", 0.8333, 0.5, 0.2409], ["N", 0.0, 0.8333, 0.2409], ["N", 1.0, 0.3333, 0.2409], ["H", 0.3333, 1.0, 0.2632], ["H", 0.1667, 0.1667, 0.2632], ["H", 0.3333, 0.5, 0.2632], ["H", 0.5, 0.8333, 0.2632], ["H", 0.6667, 0.6667, 0.2632], ["H", 0.6667, 0.1667, 0.2632], ["H", 0.8333, 0.5, 0.2632], ["H", 0.0, 0.8333, 0.2632], ["H", 1.0, 0.3333, 0.2632], ["Ti", 0.9732, 0.3023, 0.6736], ["O", 0.1701, 0.5296, 0.9165], ["Ti", 0.1715, 0.2105, 0.9402], ["O", 0.2762, 0.5326, 0.8654], ["Ti", 0.8446, 0.4811, 0.6793], ["O", 0.1876, 0.6071, 0.8113], ["O", 0.5855, 0.6057, 0.7674], ["Lu", 0.6482, 0.7713, 0.8012], ["O", 0.4839, 0.9676, 0.9604], ["O", 0.3504, 0.8007, 0.7026], ["O", 0.9783, 0.146, 0.6957], ["O", 0.8702, 0.2798, 0.8073], ["Ti", 0.5189, 0.8632, 0.9356], ["Ti", 0.8309, 0.1024, 0.9244], ["Ti", 0.1279, 0.4381, 0.7387], ["Ti", 0.1231, 0.1133, 0.7309], ["Ti", 0.8468, 0.9322, 0.867], ["O", 0.7872, 0.6943, 0.9029], ["Ti", 0.7135, 0.5945, 0.7398], ["O", 0.0252, 0.1967, 0.914], ["O", 0.155, 0.8097, 0.6538], ["O", 0.33, 0.3716, 0.7922], ["O", 0.8407, 0.1939, 0.9598], ["O", 0.0093, 0.6672, 0.694], ["O", 0.1861, 0.3531, 0.9622], ["O", 0.8802, 0.735, 0.7488], ["O", 0.5992, 0.6537, 0.711], ["O", 0.8226, 0.5614, 0.854], ["O", 0.3039, 0.2738, 0.8502], ["O", 0.87, 0.3515, 0.6981], ["O", 0.6486, 0.8458, 0.9584], ["O", 0.4877, 0.5113, 0.9561], ["Ti", 0.011, 0.8255, 0.6773], ["O", 0.6652, 0.8145, 0.8508], ["Ti", 0.477, 0.6783, 0.8624], ["O", 0.9432, 0.1073, 0.8567], ["O", 0.4565, 0.6719, 0.9098], ["O", 0.591, 0.2472, 0.8445], ["Ti", 0.6729, 0.6709, 0.6732], ["O", 0.8482, 0.9445, 0.9077], ["Lu", 0.2588, 0.8219, 0.8266], ["O", 0.0023, 0.4857, 0.6532], ["O", 0.9986, 0.0116, 0.9573], ["Ti", 0.2894, 0.5153, 0.7998], ["O", 0.7197, 0.507, 0.7034], ["O", 0.6455, 0.945, 0.7076], ["O", 0.3015, 0.7929, 0.9163], ["O", 0.6236, 0.1956, 0.7841], ["O", 0.6933, 0.3635, 0.6551], ["O", 0.4461, 0.6385, 0.8197], ["Ti", 0.0188, 0.4475, 0.8236], ["Ti", 0.3428, 0.5184, 0.9325], ["O", 0.041, 0.8281, 0.9139], ["Ti", 0.8084, 0.3436, 0.7754], ["O", 0.8577, 0.4987, 0.9125], ["O", 0.5033, 0.131, 0.7019], ["O", 0.3325, 0.1914, 0.6528], ["Lu", 0.4649, 0.7171, 0.7298], ["Ti", 0.9053, 0.8366, 0.9325], ["O", 0.2904, 0.1697, 0.9589], ["O", 0.3886, 0.7903, 0.8616], ["O", 0.0708, 0.056, 0.8033], ["O", 0.4104, 0.2104, 0.7915], ["Ti", 0.5071, 0.9824, 0.6903], ["Lu", 0.1258, 0.3099, 0.8736], ["O", 0.1644, 0.0203, 0.7555], ["O", 0.1101, 0.2687, 0.7493], ["O", 0.4746, 0.9582, 0.8082], ["Ti", 0.4923, 0.1305, 0.8151], ["O", 0.1339, 0.2945, 0.6523], ["Ti", 0.8301, 0.9804, 0.7101], ["O", 0.9008, 0.505, 0.8041], ["Ti", 0.5047, 0.3813, 0.8581], ["Lu", 0.7692, 0.3537, 0.8743], ["O", 0.5204, 0.5389, 0.8698], ["Ti", 0.2531, 0.1703, 0.8151], ["Ti", 0.7847, 0.5727, 0.8149], ["O", 0.5344, 0.5012, 0.6562], ["O", 0.5933, 0.4687, 0.8193], ["Ti", 0.5005, 0.3998, 0.7751], ["O", 0.8408, 0.1859, 0.6509], ["O", 0.2919, 0.5627, 0.7587], ["O", 0.149, 0.7942, 0.9639], ["O", 0.2892, 0.3533, 0.9122], ["O", 0.92, 0.9996, 0.745], ["O", 0.7574, 0.996, 0.8015], ["O", 0.8344, 0.7524, 0.8044], ["Ti", 0.8551, 0.3786, 0.9401], ["O", 0.9858, 0.4043, 0.8613], ["O", 0.845, 0.8389, 0.6928], ["Ti", 0.2351, 0.6633, 0.8844], ["O", 0.3, 0.04, 0.83], ["O", 0.8181, 0.2512, 0.9083], ["O", 0.9837, 0.4363, 0.7558], ["O", 0.5075, 0.9866, 0.6521], ["O", 0.5853, 0.3652, 0.892], ["O", 0.0378, 0.9855, 0.6493], ["Ti", 0.1927, 0.6737, 0.6786], ["Ti", 0.9453, 0.7179, 0.8806], ["O", 0.6439, 0.9892, 0.9113], ["O", 0.6998, 0.3668, 0.9587], ["O", 0.1127, 0.7074, 0.8657], ["O", 0.7933, 0.1648, 0.7575], ["O", 0.7142, 0.4636, 0.7695], ["O", 0.4913, 0.3744, 0.7374], ["O", 0.1212, 0.3539, 0.8152], ["O", 0.8403, 0.6729, 0.6535], ["O", 0.5602, 0.8483, 0.7647], ["O", 0.1597, 0.5057, 0.7015], ["Lu", 0.9603, 0.1636, 0.7871], ["O", 0.6464, 0.789, 0.652], ["Ti", 0.6431, 0.0283, 0.779], ["Ti", 0.1866, 0.6778, 0.945], ["Ti", 0.167, 0.1541, 0.6699], ["O", 0.8192, 0.6875, 0.9594], ["O", 0.0099, 0.5037, 0.9619], ["O", 0.105, 0.8084, 0.7942], ["Ti", 0.0107, 0.8717, 0.778], ["Lu", 0.6611, 0.5114, 0.9285], ["O", 0.9594, 0.8571, 0.8588], ["Lu", 0.4959, 0.316, 0.6907], ["O", 0.2646, 0.2418, 0.7038], ["O", 0.2957, 0.6579, 0.6516], ["O", 0.3304, 0.6585, 0.9624], ["O", 0.1109, 0.9871, 0.699]]}, "definitions": "The barrier for holes is the channel's valence edge less the insulator's, and that for electrons is the insulator's conduction edge less the channel's. By our own rule, the glass's valence edge passes over one filled level for every 20 anions, which in oxides usually puts it 0.2 to 0.7 eV under the highest, and with nitrogen can put it further. Its conduction edge passes over up to as many empty levels that are spread over fewer than ten atoms.", "run_times": ["r²SCAN and HSE06 on the channel's crystal (4 atoms): 11 s on 16 vCPUs (Intel Xeon).", "melt, quench and vibrations of the glass with PET-MAD, 6 runs (116 atoms): 1,855 to 2,951 s each on 4 vCPUs (AMD EPYC).", "r²SCAN relaxation of the glass in the DFT code, 6 runs (116 atoms): 301 to 1,488 s each on 16 vCPUs (Intel Xeon).", "levels of the glass in the DFT code, once with HSE06 and twice with dielectric-dependent PBE0, 6 runs (116 atoms): 698 to 1,049 s each on 16 vCPUs (Intel Xeon).", "melt and quench of the insulator on the channel with PET-MAD, 10 runs (293 atoms): 819 to 1,983 s each on 16 vCPUs (AMD EPYC, Intel Xeon).", "r²SCAN relaxation of the stack in the DFT code, 10 runs (383 atoms): 527 to 1,035 s each on 16 vCPUs (Intel Xeon)."]}